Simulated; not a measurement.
{"formula": "ZnH2Se2O8", "space_group": "P2_1/c", "property": "surface energy and band edges", "of": {"face": "(0 1 1)", "termination": "O (out of H2O), with O at 0.82 Å, Se at 1.34 Å, 2 H (out of H2O) at 1.57 Å and 2 O at 1.77 Å beneath it as cut"}, "method": {"name": "r²SCAN on a slab, with HSE06 for the band edges that are marked so", "program": "dft", "known_error": "In our tests on ten faces, ionisation energies were on average 0.4 eV off in HSE06 and 0.8 in r²SCAN, and up to 1.1 and 1.7 too low (MgO), and seven faces' affinities 0.3 and 0.4 eV off on average, and up to 0.9 and 1.2; the surface energy is untested."}, "notes": ["The band edges are the crystal's own, and leave out the face's states in the gap.", "The cut isn't flat, but goes round some atoms.", "The slab is bare and stoichiometric. A learned potential (PET-OMat) chose its cut and starting positions, from which r²SCAN relaxed it, with its middle held. A reconstruction may have been missed.", "The remaining notes are on the crystal's structure and ground state.", "The gap in r²SCAN is typically 20 to 30% too narrow, by our tests."], "caution": "Some of these results are doubtful; see the notes after them.", "structure": {"cell": {"a": 5.053, "b": 8.673, "c": 8.266, "beta": 118.89}, "sites": [["Zn", "2a", 0, 0, 0], ["H", "4e", 0.4277, 0.0092, 0.6429], ["Se", "4e", 0.3305, 0.6833, 0.2852], ["O", "4e", 0.0388, 0.6347, 0.3068], ["O", "4e", 0.3086, 0.5883, 0.0965], ["O", "4e", 0.3138, 0.6353, 0.7253], ["O", "4e", 0.3474, 0.1442, 0.0333]], "relaxed_in": "r²SCAN", "starting_structure": "a measured one from the Crystallography Open Database", "slab": {"atoms": 78, "thickness_A": 16.7, "surface_cell": {"a": 5.05, "b": 11.35, "gamma": 84.6}}}, "values": {"surface_energy_J_per_m2": 0.21, "ionisation_energy_eV": 8.94, "electron_affinity_eV": 5.15, "ionisation_energy_hse06_eV": 9.89, "electron_affinity_hse06_eV": 4.73, "gap_at_face_eV": 3.4, "filled_surface_states_above_valence_top_eV": 0.39, "tensile_surface_stress_averaged_over_directions_N_per_m": 0.4, "outer_atoms_move_out_from_slab_middle_A": {"O": -0.51}}, "ground_state": {"method": "r²SCAN", "program": "dft", "energy_above_hull_meV_per_atom": 15, "magnetic_order": "none"}, "notes_on_the_results": {"notes": ["Relaxing moves H atoms by up to 1.3 Å, so the values are of a face that has rearranged, and may no longer end as it was cut.", "The cut breaks 3.5 Zn–O (2.12 Å) bonds per nm², besides 3.5 H···O (1.65 Å) hydrogen bonds, for the two new faces together."]}, "run_times": {"this_property": ["The learned potential PET-OMat, first guess at the structure, which DFT may not use (26 atoms): 11 s on 4 vCPUs (Intel Xeon).", "The learned potential PET-OMat, screening and relaxations of candidate slabs, 3 runs (at most 128 atoms): from 3.1 min (1 face) to 16 min (13 faces) on 16 vCPUs (AMD EPYC), summing to 23 min.", "r²SCAN relaxation in a fixed cell, 6 runs (cell with vacuum): from 28 s (52 atoms, 8 k-points, 8 steps) to 79 s (78 atoms, 8 k-points, 8 steps) on 16 vCPUs, summing to 4.6 min.", "r²SCAN single point, 7 runs (cell with vacuum): from 12 s (52 atoms, 6 k-points) to 25 s (78 atoms, 12 k-points) on 16 vCPUs (AMD EPYC), summing to 2.2 min.", "r²SCAN single point, 5 runs: from 16 s (26 atoms, 36 k-points) to 42 s (52 atoms, 6 k-points, cell with vacuum) on 4 vCPUs (AMD EPYC), summing to 2.2 min.", "r²SCAN single point with band energies, 3 runs (78 atoms, cell with vacuum): from 49 s (8 k-points, bands at 22 k-points) to 56 s (12 k-points, bands at 22 k-points) on 16 vCPUs, summing to 2.6 min.", "r²SCAN single point with band energies, 2 runs (26 atoms, bands at 1 k-point): 12 s (20 k-points) and 14 s (24 k-points) on 4 vCPUs (AMD EPYC).", "HSE06 single point with band energies (26 atoms, 20 k-points, bands at 3 k-points): 25 s on 16 vCPUs (AMD EPYC).", "HSE06 single point, 3 runs (52 atoms, 6 k-points, cell with vacuum): 55 to 73 s each on 16 vCPUs, summing to 3.3 min.", "Together these used 9.7 vCPU-hours.", "These runs were for 3 cuts of its faces together."]}}